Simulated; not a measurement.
{"formula": "Pd2AuSb", "space_group": "P4/mmm", "property": "Bader charges", "method": {"name": "r²SCAN, with Bader's analysis of the density", "program": "our DFT code", "known_error": "In our tests on over 100 crystals, our DFT code's and VASP's mean charges of an element differed by 0.01 e in the median, and by about 0.3 e at most, in perchlorates, where our DFT code's match a calculation with all the electrons."}, "notes": ["A Bader charge is not an oxidation state: in a salt it's usually smaller, and in an alloy it also counts how the atoms share the space.", "Our own script averages the atoms' charges, and gives any maximum of the density on a bond between two like atoms of a non-metal or metalloid to those atoms.", "Electrons between the atoms, as in an electride, count as an atom's unless the density has a maximum there.", "The values leave out spin–orbit coupling."], "values": {"mean_charges_e": {"Pd": -0.16, "Au": -0.26, "Sb": 0.57}, "mean_basin_volumes_Å3": {"Pd": 16.4, "Au": 19.0, "Sb": 18.1}}, "structure": {"cell": {"a": 3.453, "c": 5.863}, "sites": [["Pd", "2g", 0, 0, 0.2526], ["Au", "1c", 0.5, 0.5, 0], ["Sb", "1d", 0.5, 0.5, 0.5]], "relaxed_in": "r²SCAN", "starting_structure": "a calculated one from the Alexandria database"}, "ground_state": {"method": "r²SCAN", "program": "our DFT code", "energy_above_hull_meV_per_atom": 106, "magnetic_order": "none"}, "run_times": {"this_property": ["Our DFT code, r²SCAN single point with Bader charges (4 atoms, 3,072 k-points): 30 s on 4 vCPUs (Intel Xeon)."]}}